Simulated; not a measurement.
{"formula": "K3YPu2Se6", "space_group": "C2/m", "property": "refractive index and optical absorption", "method": {"name": "r²SCAN+rVV10 by independent particles, moved to HSE06's gap, without excitons, local fields, phonons or spin–orbit coupling", "program": "dft", "known_error": "We have no test on magnets, and in our tests on 54 other crystals with direct gaps over 1.2 eV, it missed the refractive index measured below the gap by 3% on average."}, "notes": ["Spin–orbit coupling, which is left out, splits a partly filled f shell, and may change the gap and this spectrum markedly.", "The onsets share the error of HSE06's gap. We have no test on such magnets, and in our tests on four magnetic dioxides of actinides HSE06 missed the measured gap by 0.3 eV on average.", "The remaining notes are on the crystal's structure and ground state.", "A partly filled 5f shell has several states in r²SCAN, and a calculation can end in one that is up to 0.1 eV per atom above the lowest, with another gap and another ranking of the magnetic orders.", "r²SCAN puts the filled 5f levels of plutonium too high and the empty ones too low, so the real gap may be much wider than r²SCAN's.", "With spin–orbit coupling a gap in r²SCAN+rVV10 is usually too narrow, so it needn't be nearer the real one than the gap without.", "r²SCAN+rVV10 can choose the wrong magnetic order, or give one to a crystal that really has none."], "caution": "Some of these results are doubtful; see the notes after them.", "structure": {"cell": {"a": 7.375, "b": 12.78, "c": 7.912, "beta": 108.07}, "sites": [["K", "2a", 0, 0, 0], ["K", "4g", 0, 0.3323, 0], ["Y", "2d", 0, 0.5, 0.5], ["Pu", "4h", 0, 0.1666, 0.5], ["Se", "4i", 0.2417, 0, 0.7095], ["Se", "8j", 0.2339, 0.336, 0.7094]], "relaxed_in": "r²SCAN+rVV10", "starting_structure": "a calculated one from the Alexandria database"}, "values": {"refractive_index_at_long_wavelengths": 2.19, "electronic_permittivity": 4.81, "refractive_index_at_589_nm": 2.3, "refractive_index_at_589_nm_by_polarisation": {"perpendicular to the ab plane": 2.15, "along a": 2.36, "along b": 2.4}, "birefringence_at_long_wavelengths": 0.18, "birefringence_at_589_nm": 0.249, "abbe_number": null, "onset_of_direct_absorption_at_1_per_μm_eV": 2.73, "onset_above_band_gap_eV": 0.21, "onset_of_direct_absorption_at_10_per_μm_eV": 3.73, "direct_absorption_at_589_nm_per_μm": 0, "efficiency_of_an_ideal_solar_cell_0.5_μm_thick_by_direct_absorption_percent": 7.6}, "ground_state": {"method": "r²SCAN+rVV10", "program": "dft", "energy_above_hull_meV_per_atom": 1, "magnetic_order": "antiferromagnetic"}, "notes_on_the_results": {"notes": ["Every transition is moved up by 1.70 eV, which makes the least direct gap 2.59 eV, as in HSE06. The band gap in HSE06 is 2.52 eV, and without phonons nothing is absorbed between the two.", "The transition across r²SCAN+rVV10's least direct gap is forbidden or nearly so: its Kane energy 2|p|²/m is under 0.01 eV. The first transition at that point whose mean Kane energy is 1 eV or more lies 1.83 eV higher.", "Some polarisation reaches 1 per μm at 2.67 eV, and at 3.36 eV all of them do, a spread of 0.69 eV. The first polarisation lies along b and the last at 38° from c, 90° apart. In between, the strongest absorption falls back to 2.0 per μm, at 2.84 eV.", "Up to 10 eV, the mean ε₂, smoothed by 0.1 eV, has peaks of 3.0 at 4.3 eV and 7.1 at 8.9 eV.", "The mean index rises by 0.1125 from 656 to 486 nm, for an Abbe number of 11.6, which doesn't count, since the crystal absorbs at or near those wavelengths.", "Sunlight (AM1.5G) offers 5.9 mA/cm² above the band gap of 2.52 eV, of which a film 500 nm thick on a mirror, with no reflection at its front, absorbs 3.7 by direct transitions. With only the radiative loss of a perfect absorber with that gap, a film's efficiency would be 7.6%. That is as uncertain as the absorption near the edge.", "The shift exceeds the gap that it corrects, so the strength of the absorption near the edge is uncertain. Where that absorption is strong, the index is uncertain too, even at long wavelengths. In a magnet one shift for all transitions is crude, and those within an ion's own shell, which colour many such crystals, are missing. Its magnetic order, with its orbitals, has less symmetry than the given structure, and so adds to any difference between polarisations. Domains, or warmth, would average that part out. With Pu, spin–orbit coupling could lower the edge by anything from almost nothing to about 1.2 eV, and no value from this spectrum is corrected for that. If p, d or f levels of Pu form a band edge, spin–orbit coupling mixes them, which can brighten a weak or forbidden transition, though not one that parity forbids, and can shrink the spread between polarisations. r²SCAN+rVV10 misplaces the f levels of Pu, so the transitions from or to them are unreliable.", "The remaining notes are on the crystal's structure and ground state.", "The ground state's moments on plutonium are the spins alone, without the orbital moments that spin–orbit coupling brings. The real moments on plutonium, and their order, may be quite different, or they may vanish.", "In its magnetic order, a distortion shifts atoms by up to 0.01 Å, which is averaged out in the structure that is given.", "The ground state's band edges weren't searched for again with spin–orbit coupling, so its gap with that may be too wide."]}, "run_times": {"this_property": ["HSE06 single point with band energies, 2 runs (48 atoms, 4 k-points, bands at 3 k-points, spin-polarised): 2.8 to 3.8 h each on 32 vCPUs (Intel Xeon).", "PBEsol+U single point (48 atoms, 3 k-points, spin-polarised): 8.2 min on 4 vCPUs (Intel Xeon).", "PBEsol+U search for the lowest filling of the orbitals, with its SCF unconverged (48 atoms, 3 k-points, spin-polarised, light settings): 13 min on 4 vCPUs (Intel Xeon).", "r²SCAN+rVV10 single point with independent-particle optics (48 atoms, 48 k-points, 363 empty bands, k·p interpolation between the k-points, spin-polarised): 3.7 h on 32 vCPUs (Intel Xeon).", "r²SCAN+rVV10 single point with independent-particle optics (48 atoms, 48 k-points, 1 k-point for the optics, 190 empty bands, spin-polarised): 16 min on 16 vCPUs (Intel Xeon).", "Together these used 335 vCPU-hours."]}}